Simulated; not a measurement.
{"formula": "C6H16N6NiS2", "space_group": "P-1", "property": "orbital make-up of the electronic states", "method": {"name": "r²SCAN+rVV10, with Löwdin's projections of the states", "program": "our DFT code", "known_error": "In our tests on 61 crystals, our DFT code and VASP agreed within 0.05 eV on a centre and 1 point on a share nine times in ten, but another choice of orbitals often changes a share by 10 to 60% of itself, and typically moves a centre by 0.1 eV, or by 0.3 for an early metal's d and 0.7 for a metal's p."}, "notes": ["Our DFT code projects the states on free atoms' orbitals, made orthogonal by Löwdin's method, and our own script averages over energy, so counts and shares are approximate.", "A shell's centre is the mean energy of the middle 80% of its filled states, over all its element's atoms, and its marks are the means around their 10% and 90% points. Its count includes its share of the bonds, so a formally empty shell has one too.", "What a shell has below the lowest energy that is counted, as in the 2s bands of N, O and F, is left out, so its count can be short.", "Energies are from the valence-band top, and states are counted down to −12 eV. A shell may have gaps between its marks, so its centre is a mean and needn't be a level. Weight in a distant band can pull a mark far out, and the centre too.", "The shares of the highest filled and the lowest empty state are means over any states that are degenerate with them. Those within 0.3 eV can differ, since a flatter band nearby can outweigh that state.", "The rest of the states lies in shells that aren't named, such as most elements' outer s, or in no orbital, as between the atoms. Most metals' empty p shells aren't projected on, so their neighbours' counts and shares take in part of that weight."], "caution": "The crystal's structure or ground state is in some doubt; see the notes after the results.", "values": {"filled_shells": {"Ni 3d": {"electrons_per_atom": 8.7, "centre_eV": -1.21, "lower_mark_eV": -3.5, "upper_mark_eV": -0.1}, "C 2p": {"electrons_per_atom": 2.7, "centre_eV": -6.2, "lower_mark_eV": -8.8, "upper_mark_eV": -4.4}, "N 2p": {"electrons_per_atom": 3.4, "centre_eV": -5.48, "lower_mark_eV": -9.6, "upper_mark_eV": -1.5}, "H 1s": {"electrons_per_atom": 0.6, "centre_eV": -6.41, "lower_mark_eV": -9.4, "upper_mark_eV": -4.3}, "S 3p": {"electrons_per_atom": 4.4, "centre_eV": -2.95, "lower_mark_eV": -6.5, "upper_mark_eV": -1.0}}, "shares_within_0.3_eV_of_the_valence_band_top_percent": {"Ni 3d": 70, "S 3p": 20, "N 2p": 5, "C 2p": 1, "H 1s": 1, "the rest": 4}, "shares_within_0.3_eV_of_the_conduction_band_bottom_percent": {"Ni 3d": 49, "S 3p": 22, "N 2p": 15, "H 1s": 3, "C 2p": 2, "the rest": 10}, "shares_of_the_highest_filled_state_percent": {"Ni 3d": 60, "S 3p": 30, "N 2p": 7, "C 2p": 2, "the rest": 2}, "shares_of_the_lowest_empty_state_percent": {"Ni 3d": 51, "S 3p": 22, "N 2p": 13, "H 1s": 3, "C 2p": 1, "the rest": 10}}, "structure": {"cell": {"a": 5.533, "b": 7.132, "c": 7.628, "alpha": 71.08, "beta": 89.24, "gamma": 82.6}, "sites": [["Ni", "1a", 0, 0, 0], ["C", "2i", 0.1056, 0.8114, 0.3749], ["C", "2i", 0.2048, 0.3293, 0.7465], ["C", "2i", 0.3498, 0.8495, 0.7661], ["N", "2i", 0.1085, 0.1424, 0.7542], ["N", "2i", 0.3008, 0.0387, 0.6749], ["N", "2i", 0.4885, 0.2666, 0.3019], ["H", "2i", 0.0489, 0.7398, 0.5162], ["H", "2i", 0.0635, 0.4333, 0.7784], ["H", "2i", 0.1742, 0.9501, 0.367], ["H", "2i", 0.2479, 0.7137, 0.3356], ["H", "2i", 0.2703, 0.3971, 0.6073], ["H", "2i", 0.3559, 0.2928, 0.847], ["H", "2i", 0.4029, 0.1965, 0.4204], ["H", "2i", 0.406, 0.3959, 0.2114], ["S", "2i", 0.2006, 0.7339, 0.9674]], "relaxed_in": "r²SCAN+rVV10", "starting_structure": "a measured one from the Crystallography Open Database"}, "ground_state": {"method": "r²SCAN+rVV10", "program": "our DFT code", "energy_above_hull_meV_per_atom": 196, "magnetic_order": "none"}, "notes_on_the_results": {"notes": ["The remaining notes are on the crystal's structure and ground state.", "Its volume ends 5% smaller than in the measured structure from which it began. The calculation leaves out thermal and zero-point expansion.", "In our tests on crystals of molecules, so narrow a gap in r²SCAN+rVV10 was typically 40 to 50% narrower than HSE06's."]}, "run_times": {"this_property": ["Our DFT code, r²SCAN+rVV10 single point with density of states (31 atoms, 80 k-points, 720-point k-mesh for the density of states): 67 s on 16 vCPUs (Intel Xeon)."]}}